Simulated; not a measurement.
{"formula": "InTaO4", "space_group": "P2/c", "property": "relaxed structure and ground state", "method": {"name": "PBE", "program": "dft", "in_general": "The crystal is relaxed with density functional theory in a plane-wave PAW code, using PBE, a GGA functional, with spin. DFT starts from a learned potential's guess (PET-MAD or PET-OMat) where that lies near the starting structure, and from the starting structure too where the guess goes far. A few collinear magnetic orders are tried wherever a moment survives, and the relaxation keeps the starting symmetry unless such an order lowers it. All this is at 0 K, for perfectly ordered crystals, without zero-point energy, spin–orbit coupling, a Hubbard U or long-range dispersion forces."}, "values": {"volume_Å3_per_atom": 12.48, "density_g_per_cm3": 7.98, "formation_energy_eV_per_atom": -2.337, "band_gap_eV": 3.54, "least_direct_gap_eV": 3.73, "magnetic_order": "none"}, "structure": {"cell": {"a": 4.885, "b": 5.875, "c": 5.218, "beta": 91.35}, "sites": [["In", "2e", 0, 0.1765, 0.25], ["Ta", "2f", 0.5, 0.6715, 0.25], ["O", "4g", 0.2408, 0.1225, 0.6003], ["O", "4g", 0.2871, 0.3964, 0.0636]], "relaxed_in": "PBE", "starting_structure": "a measured one from the Crystallography Open Database", "before_relaxation": {"space_group": "P2/c", "cell": {"a": 4.83, "b": 5.775, "c": 5.157, "beta": 91.43}, "sites": [["In", "2e", 0, 0.1784, 0.25], ["Ta", "2f", 0.5, 0.674, 0.25], ["O", "4g", 0.2398, 0.1191, 0.5986], ["O", "4g", 0.2848, 0.397, 0.0632]]}}, "measured": ["Measured at an unlisted temperature: a = 4.830 Å, b = 5.775 Å, c = 5.157 Å and β = 91.43° (Malingowski et al., Inorganic Chemistry, 2012; COD 4329321). The relaxed volume is 4.1% larger. In the measured cell, the relaxed fractional coordinates put every atom within 0.03 Å of its measured place."], "notes_on_the_results": {"notes": ["Relaxed InTaO₄: space group P2/c, 12 atoms in the primitive cell, 12.48 Å³ per atom, 7.98 g/cm³", "Neighbours: In has 6 O (2 at 2.16, 2 at 2.17 and 2 at 2.26 Å) [InO₆ octahedron, angles 78 to 106°]. Ta has 6 O (2 at 1.91, 2 at 2.00 and 2 at 2.14 Å) [TaO₆ octahedron, uneven bonds, angles 75 to 101°]. O1 has 1 Ta at 1.91 Å and 2 In at 2.17 and 2.26 Å. O2 has 2 Ta at 2.00 and 2.14 Å and 1 In at 2.16 Å. The shortest Ta–Ta distance is 3.30 Å, In–In 3.33 Å and In–Ta 3.64 Å.", "Formation energy: −2.337 eV per atom, from tetragonal In (space group I4/mmm), bcc Ta (space group Im-3m) and O₂ molecules.", "Magnetism: no moments survive from a start with parallel spins.", "Band gap (PBE): 3.54 eV, indirect, from a point near k = (0.34, 0, −0.27) to a point near k = (0.13, 0, 0.45). The least direct gap is 3.73 eV, at a point near k = (0.07, 0, 0.37). Here k is in the reciprocal axes of the conventional cell."]}, "run_times": {"this_calculation": ["PBE single point, 2 runs (12 atoms): 5 s (256 k-points) and 6 s (72 k-points, spin-polarised) on 4 vCPUs (AMD EPYC).", "PBE relaxation (12 atoms, 72 k-points, 7 steps): 15 s on 4 vCPUs (AMD EPYC).", "PBE single point with band energies, 3 runs (12 atoms, 60 k-points): from 3 s (bands at 28 k-points) to 29 s (bands at 149 k-points) on 4 vCPUs, summing to 35 s.", "Together these used 4.1 vCPU-minutes."]}}